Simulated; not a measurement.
{"material": "amorphous SiO₂/largely crystalline HfO₂ with an oxide layer of 75% P and 25% In", "family": "dipole layers between amorphous silica and largely crystalline hafnia", "design": {"dopant": "P", "codopant": "In", "share": 25}, "added_cations_1e14_per_cm2": {"In": 1.81, "P": 5.44}, "method": "Learned potentials made this structure. NEP89 quenched the two films, and PET-MAD relaxed them, and then, with every mass set to 25 u, melted the middle of the stack at 5000 K, held it at 3200 K for 4.5 ps, cooled it to 1400 K in 9 ps and then to 100 K, and relaxed it. r²SCAN at 500 eV (PAW, Γ point, dipole correction) then relaxed it for up to 12 steps, towards 0.12 eV/Å. Atoms tagged 0 stayed where the potentials put them, and those tagged 2 moved as one body. The undoped stacks' and crystalline oxides' values were calculated beforehand in the DFT code, with the same PAW files. A threshold shift is the vacuum step of a blank, which is the same stack with a layer of HfO₂, less this stack's. In trials with P alone, no chain of bonds joined the silica to the hafnia in 3 of 16 cells. The shift of such a cell is that of two separate faces with the oxide between them, and not of a bonded gate stack.", "check_against_measurements": "This method missed its check: for six elements, differences between mean shifts were 0.32 V off, where 0.25 was allowed and predicting no change gives 0.44. That supports a large change's direction, and not its size. The other quantities are unchecked. No measured shift was compared for In. No measured shift was compared for P.", "limits": "There is no silicon channel, gate metal or fixed charge, and the layer was put at the interface by hand. The potentials have no explicit long-range electrostatics. PET-MAD's energies favour large dipoles more than r²SCAN's do, so it probably exaggerates differences between layers. The slab's free faces can set its gap. The melt's height is fixed by an assumed volume for each oxide, which the added thickness mostly repeats.", "note": "This is one small glass. Its step scatters from glass to glass by 0.6 to 1.2 V, depending on the layer, so only the mean of many is a prediction. A state's shares are as the DFT code divides it among the atoms, and another division would give other shares.", "zero_of_the_shifts": "The blank only adds HfO₂ to HfO₂, which should shift nothing, yet its vacuum step lies 0.26 ± 0.05 V from that of the stack with no layer, for an unknown cause. So the zero of these shifts is unsure by about that much, and those from the blank were mostly more negative than the measured ones.", "threshold_shift_of_all_cells_V": {"mean": -0.354, "standard_error": 0.098, "cells": 124, "mean_from_the_stack_with_no_layer": -0.081}, "r2SCAN": {"vacuum_step_hafnia_less_silica_eV": 0.311, "slab_gap_eV": 2.224, "highest_filled_state_shares": {"O": 0.96, "Si": 0.0, "Hf": 0.04, "P": 0.0, "In": 0.0}, "lowest_empty_state_shares": {"O": 0.54, "Si": 0.03, "Hf": 0.01, "P": 0.05, "In": 0.37}, "threshold_shift_V": -1.773, "largest_force_left_eV_per_angstrom": 1.032, "dopants": {"In": {"effective_coordination_number": 4.62, "oxygen_bond_angstrom": 2.1, "share_of_its_oxygens_on_Si": 0.1, "share_of_its_oxygens_on_Hf": 0.6}, "P": {"effective_coordination_number": 4.07, "oxygen_bond_angstrom": 1.553, "share_of_its_oxygens_on_Si": 0.28, "share_of_its_oxygens_on_Hf": 0.6}}, "Si_O_Si_bridges": 44, "oxygens_on_one_Si": 8, "O_O_bonds": 0}, "structure_from_the_learned_potentials": {"cell_angstrom": [10.5, 10.5, 30.0], "elements": "O Si O O O O O O O O O O O Si Si Si O O Si Si O O O O Si Si O Si Si O Si O Si O O O O Si O Si Si O O O Si O O O O O Si O O O O O O O Si O Si O Si O O Si Si Si Si O O O Hf O O Hf Hf O O O O O O O O O O O O Hf O O O Hf O Hf O O O O O O Hf O Hf O O Hf Hf Hf O O Hf O O O Hf Hf O O O O Hf O Hf Hf O Hf O Hf O Hf O O Hf Hf O O O Hf O O O Hf P O O O P O O O P O O In O O P O O O O O P O O P In O", "tags": "01100111000100001100110111110001100100111000001010010110000111100011001111121122222111212221111211212221112211212222112211212122112221122211121211111111111111111111111111", "positions_angstrom": [[9.02, 7.674, 6.041], [8.765, 8.352, 12.055], [3.407, 7.505, 10.71], [6.569, 7.898, 8.651], [5.704, 0.952, 7.693], [4.69, 8.036, 13.068], [9.384, 2.438, 12.782], [2.598, 1.894, 9.448], [7.184, 9.766, 6.103], [5.627, 4.313, 5.475], [6.888, 3.154, 7.36], [1.492, 3.273, 11.389], [9.786, 10.264, 6.001], [10.114, 6.482, 6.379], [3.222, 9.884, 6.321], [6.782, 3.162, 5.732], [8.644, 6.98, 12.925], [0.494, 5.252, 17.073], [4.653, 4.762, 6.741], [9.652, 3.538, 6.016], [5.694, 6.044, 10.39], [0.814, 8.014, 10.546], [3.261, 10.345, 7.873], [5.757, 2.459, 9.754], [4.924, 5.016, 11.379], [2.044, 7.105, 9.913], [2.137, 9.782, 10.071], [9.485, 5.753, 13.498], [9.175, 4.836, 8.638], [6.327, 1.685, 5.241], [5.993, 0.391, 6.169], [7.091, 10.112, 10.016], [3.819, 8.61, 11.846], [0.166, 2.249, 5.874], [3.303, 5.57, 6.316], [0.056, 5.182, 12.445], [5.41, 5.811, 7.707], [2.508, 6.942, 6.733], [4.885, 9.715, 11.315], [5.557, 2.356, 11.365], [7.743, 8.817, 9.313], [2.224, 7.022, 8.326], [3.272, 8.268, 6.241], [9.987, 6.098, 7.971], [8.67, 9.215, 6.532], [1.891, 0.118, 5.7], [8.537, 7.998, 10.48], [4.352, 3.371, 7.577], [6.434, 1.188, 12.019], [10.084, 5.055, 5.569], [0.534, 0.724, 6.404], [9.821, 4.332, 10.047], [1.067, 7.062, 6.022], [3.955, 2.063, 11.667], [5.938, 3.831, 11.886], [8.748, 9.251, 8.153], [8.274, 3.358, 5.16], [9.363, 3.619, 7.599], [5.638, 2.512, 8.166], [3.755, 4.283, 10.457], [6.452, 10.15, 11.507], [4.306, 5.606, 12.756], [0.55, 4.638, 11.029], [4.597, 10.316, 5.601], [0.81, 0.624, 8.033], [6.348, 6.304, 8.907], [2.969, 2.874, 10.66], [4.844, 6.652, 13.913], [2.168, 0.381, 8.923], [7.698, 5.417, 8.902], [7.484, 9.3, 12.456], [1.566, 5.625, 10.331], [0.713, 4.502, 19.202], [2.303, 9.144, 12.369], [3.853, 1.618, 16.105], [1.883, 0.793, 24.407], [5.716, 2.028, 16.986], [2.327, 3.109, 19.344], [3.632, 7.192, 24.839], [3.632, 9.998, 24.78], [7.131, 10.0, 24.788], [7.134, 1.942, 24.838], [3.633, 4.749, 24.785], [6.225, 0.117, 16.715], [7.332, 6.186, 21.02], [6.132, 3.588, 15.935], [8.873, 4.796, 22.832], [6.684, 4.795, 18.56], [8.882, 7.517, 23.024], [8.882, 0.795, 24.41], [5.381, 10.044, 22.826], [5.739, 7.642, 16.872], [3.249, 7.762, 17.456], [8.627, 9.765, 20.592], [4.729, 2.674, 18.628], [1.883, 6.043, 24.412], [10.005, 8.173, 21.01], [10.337, 3.104, 15.004], [8.872, 10.044, 22.826], [10.404, 4.251, 20.986], [7.131, 4.751, 24.793], [5.382, 4.795, 22.831], [5.384, 0.794, 24.411], [1.34, 9.3, 18.6], [5.21, 10.191, 20.755], [4.204, 3.604, 20.899], [3.632, 1.94, 24.838], [0.134, 3.38, 23.312], [3.3, 7.683, 19.573], [5.916, 4.97, 20.396], [1.88, 4.791, 22.829], [4.559, 6.332, 19.921], [3.635, 8.629, 23.309], [1.884, 2.265, 23.02], [5.383, 7.516, 23.026], [1.88, 10.04, 22.825], [9.562, 2.025, 16.714], [9.213, 6.064, 21.195], [0.13, 9.999, 24.777], [0.134, 7.192, 24.838], [3.694, 8.838, 21.181], [9.931, 3.028, 18.452], [0.133, 8.628, 23.308], [1.341, 1.392, 16.619], [7.133, 3.385, 23.315], [0.88, 9.646, 16.773], [7.134, 7.193, 24.84], [3.634, 3.38, 23.311], [9.607, 5.916, 19.251], [8.198, 2.336, 19.636], [0.134, 1.94, 24.837], [8.881, 6.046, 24.415], [5.385, 2.267, 23.026], [8.475, 8.863, 18.748], [6.618, 9.234, 17.95], [5.384, 6.044, 24.416], [8.883, 2.268, 23.024], [0.132, 4.75, 24.783], [7.722, 2.116, 17.668], [6.567, 5.328, 16.611], [4.998, 9.12, 19.052], [1.883, 7.514, 23.022], [9.668, 0.076, 16.653], [7.132, 8.634, 23.312], [1.076, 9.396, 11.363], [10.392, 6.167, 14.784], [3.796, 7.081, 15.159], [0.647, 0.407, 11.394], [9.034, 3.03, 14.153], [8.597, 5.973, 16.49], [10.251, 8.982, 12.352], [2.418, 10.082, 15.498], [3.714, 2.633, 19.807], [2.264, 1.772, 14.229], [6.929, 8.993, 21.257], [0.814, 1.766, 12.866], [6.15, 6.166, 14.66], [4.508, 5.567, 16.996], [2.512, 1.137, 15.611], [6.901, 0.514, 19.691], [3.821, 1.197, 20.37], [8.499, 4.489, 13.908], [10.486, 7.687, 16.701], [8.148, 2.18, 15.031], [4.281, 7.022, 16.643], [1.693, 6.426, 19.525], [7.174, 3.331, 21.037], [10.096, 6.204, 16.33], [0.019, 7.748, 18.982], [9.423, 1.033, 20.351]]}, "structure_after_r2SCAN": {"cell_angstrom": [10.5, 10.5, 30.0], "elements": "O Si O O O O O O O O O O O Si Si Si O O Si Si O O O O Si Si O Si Si O Si O Si O O O O Si O Si Si O O O Si O O O O O Si O O O O O O O Si O Si O Si O O Si Si Si Si O O O Hf O O Hf Hf O O O O O O O O O O O O Hf O O O Hf O Hf O O O O O O Hf O Hf O O Hf Hf Hf O O Hf O O O Hf Hf O O O O Hf O Hf Hf O Hf O Hf O Hf O O Hf Hf O O O Hf O O O Hf P O O O P O O O P O O In O O P O O O O O P O O P In O", "tags": "01100111000100001100110111110001100100111000001010010110000111100011001111121122222111212221111211212221112211212222112211212122112221122211121211111111111111111111111111", "positions_angstrom": [[9.02, 7.674, 6.041], [8.727, 8.289, 12.028], [3.349, 7.606, 10.677], [6.569, 7.898, 8.651], [5.704, 0.952, 7.693], [4.448, 7.957, 13.152], [9.08, 2.248, 12.823], [2.546, 1.941, 9.352], [7.184, 9.766, 6.103], [5.627, 4.313, 5.475], [6.888, 3.154, 7.36], [1.416, 3.262, 11.377], [9.786, 10.264, 6.001], [10.114, 6.482, 6.379], [3.222, 9.884, 6.321], [6.782, 3.162, 5.732], [8.461, 6.876, 12.765], [-0.386, 5.318, 17.19], [4.653, 4.762, 6.741], [9.652, 3.538, 6.016], [5.621, 6.031, 10.35], [0.787, 8.202, 10.312], [3.261, 10.345, 7.873], [5.751, 2.471, 9.75], [4.768, 5.01, 11.278], [1.996, 7.16, 9.904], [2.206, 10.008, 10.237], [9.174, 5.606, 13.419], [9.175, 4.836, 8.638], [6.327, 1.685, 5.241], [5.993, 0.391, 6.169], [7.036, 10.106, 10.022], [3.73, 8.636, 11.893], [0.166, 2.249, 5.874], [3.303, 5.57, 6.316], [-0.099, 5.056, 12.516], [5.41, 5.811, 7.707], [2.508, 6.942, 6.733], [4.886, 9.673, 11.439], [5.48, 2.363, 11.354], [7.724, 8.836, 9.309], [2.224, 7.022, 8.326], [3.272, 8.268, 6.241], [9.987, 6.098, 7.971], [8.67, 9.215, 6.532], [1.891, 0.118, 5.7], [8.528, 8.008, 10.442], [4.352, 3.371, 7.577], [6.376, 1.208, 12.001], [10.084, 5.055, 5.569], [0.534, 0.724, 6.404], [9.828, 4.348, 10.038], [1.067, 7.062, 6.022], [3.874, 2.054, 11.602], [5.767, 3.859, 11.874], [8.748, 9.251, 8.153], [8.274, 3.358, 5.16], [9.363, 3.619, 7.599], [5.638, 2.512, 8.166], [3.652, 4.264, 10.304], [6.441, 10.158, 11.537], [3.937, 5.575, 12.539], [0.5, 4.661, 11.088], [4.597, 10.316, 5.601], [0.81, 0.624, 8.033], [6.348, 6.304, 8.907], [2.883, 2.867, 10.605], [4.299, 6.495, 13.84], [2.168, 0.381, 8.923], [7.698, 5.417, 8.902], [7.519, 9.324, 12.445], [1.481, 5.753, 10.493], [-0.544, 4.661, 19.166], [2.194, 9.144, 12.391], [2.827, 1.56, 16.573], [0.271, 0.806, 24.204], [4.756, 1.917, 17.366], [0.911, 3.149, 19.138], [2.02, 7.204, 24.636], [2.019, 10.012, 24.576], [5.518, 10.013, 24.584], [5.521, 1.955, 24.634], [2.02, 4.762, 24.581], [5.075, 0.146, 16.548], [5.736, 6.127, 20.647], [5.194, 3.222, 15.956], [7.26, 4.809, 22.628], [5.761, 4.291, 18.475], [7.269, 7.53, 22.82], [7.269, 0.808, 24.206], [3.768, 10.057, 22.622], [4.556, 7.688, 16.67], [2.061, 7.323, 17.102], [7.065, 9.929, 20.431], [3.447, 2.992, 18.797], [0.27, 6.056, 24.208], [8.426, 8.325, 20.868], [9.674, 3.118, 15.145], [7.259, 10.057, 22.622], [8.575, 4.092, 20.657], [5.518, 4.764, 24.59], [3.769, 4.808, 22.627], [3.771, 0.807, 24.208], [0.314, 9.072, 18.44], [3.633, 10.13, 20.508], [2.558, 3.604, 20.878], [2.02, 1.952, 24.634], [-1.479, 3.393, 23.108], [1.943, 7.607, 19.287], [4.376, 4.722, 20.136], [0.268, 4.804, 22.626], [3.137, 6.137, 19.56], [2.022, 8.642, 23.105], [0.271, 2.278, 22.816], [3.77, 7.529, 22.823], [0.267, 10.053, 22.621], [8.606, 1.901, 16.69], [7.55, 6.123, 20.997], [-1.482, 10.012, 24.574], [-1.479, 7.204, 24.634], [2.186, 8.74, 20.94], [8.841, 3.2, 18.214], [-1.479, 8.641, 23.104], [0.343, 1.205, 16.587], [5.52, 3.398, 23.111], [-0.071, 9.497, 16.626], [5.522, 7.206, 24.636], [2.021, 3.393, 23.108], [8.238, 6.048, 19.12], [7.166, 2.882, 19.526], [-1.478, 1.953, 24.633], [7.269, 6.059, 24.211], [3.772, 2.28, 22.822], [7.082, 8.919, 18.624], [5.233, 9.279, 17.842], [3.771, 6.058, 24.212], [7.27, 2.281, 22.82], [-1.481, 4.763, 24.579], [6.831, 1.914, 17.664], [5.7, 4.956, 16.506], [3.457, 9.04, 18.782], [0.27, 7.527, 22.818], [8.725, -0.069, 16.678], [5.52, 8.647, 23.108], [0.998, 9.403, 11.358], [9.816, 6.022, 14.829], [3.022, 6.723, 14.865], [0.33, 0.308, 11.37], [8.575, 2.952, 14.102], [7.755, 5.602, 16.256], [10.261, 8.753, 12.361], [1.606, 10.006, 15.544], [2.236, 2.671, 19.712], [1.696, 1.767, 14.394], [5.366, 9.064, 21.031], [0.534, 1.728, 12.798], [5.492, 5.9, 14.678], [3.724, 5.401, 16.858], [1.665, 1.05, 15.784], [5.191, 0.399, 19.219], [2.319, 1.197, 20.093], [8.104, 4.375, 13.596], [9.273, 7.633, 16.615], [7.502, 2.195, 14.85], [3.299, 6.8, 16.426], [0.255, 6.51, 19.566], [5.702, 3.308, 20.923], [9.197, 6.096, 16.288], [-1.409, 7.924, 18.914], [7.823, 1.21, 20.242]]}, "run_times": ["melt and quench of 2 cells with the learned potential PET-MAD, 64 runs (170 atoms): 2,141 to 4,055 s each on 4 vCPUs (AMD EPYC, Intel Xeon).", "r²SCAN relaxation, 128 runs (170 atoms): 120 to 1,456 s each on 16 vCPUs (AMD EPYC, Intel Xeon).", "HSE06 single point, 4 runs (170 atoms): 403 to 1,291 s each on 16 vCPUs (AMD EPYC, Intel Xeon)."]}